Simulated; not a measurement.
{"formula": "Cu2MnS3", "space_group": "Fdd2", "property": "magnetic ground state among collinear orders", "method": {"name": "r²SCAN", "program": "dft", "known_error": "On metals of V to Ni other than oxides and halides in our tests, it told rightly whether a magnet has a net moment or is an antiferromagnet in 82 of 96, made strong magnets' net moments 14% too large on average, and gave moments to 13 of 22 that have no magnetic order. Its competing phases and elements may have used one too. Put on one zero, their energies agreed within 0.13 meV per atom in nine of ten, but about one magnetic run in fifty ended in another state."}, "notes": ["The moments are spins alone, and a site's is that within a sphere whose radius is about 0.4 of its atom's shortest bond.", "A label such as Cu1 counts that element's sites, in the structure's order.", "The polarisation is averaged over about 0.1 eV.", "Moments that are too large can reverse the polarisation's sign, as they do in iron.", "In our tests r²SCAN made most magnetic metals' net moments too large, a few by over half. A weak moment can be several times too large, and even a large one may not be real.", "Without a U, r²SCAN can turn an insulating sulfide or selenide with moments into a metal, as r²SCAN did GaV₄S₈ in our tests, though most such metals had no gap in HSE06 either."], "caution": "Some of these results are doubtful; see the notes after them.", "values": {"magnetic_order": "ferrimagnetic", "kind_of_order_is_decided_in_this_method": true, "net_moment_μB_per_formula_unit": 3.0, "magnetisation_T": 0.32, "site_moments_μB": {"Cu1": -0.25, "Cu2": -0.29, "Cu3": -0.27, "Mn": 3.64, "S1": -0.11, "S2": -0.16, "S3": -0.16}, "spin_polarisation_at_fermi_level_percent": 91, "list_of_orders": [{"order": "parallel spins on Mn with Cu1, Cu2 and Cu3 opposed", "energy_meV_per_magnetic_atom": 0}, {"order": "spins opposed in none of the Mn–Mn pairs at 3.74 Å, all at 5.19 Å and all at 6.42 Å", "energy_meV_per_magnetic_atom": 65}, {"order": "spins opposed in 1/4 of the Mn–Mn pairs at 3.74 Å, half at 5.19 Å and 1/4 at 6.42 Å", "energy_meV_per_magnetic_atom": 67}, {"order": "spins opposed in half of the Mn–Mn pairs at 3.74 Å, all at 5.19 Å and half at 6.42 Å", "energy_meV_per_magnetic_atom": 81}, {"order": "spins opposed in all of the Mn–Mn pairs at 3.74 Å, all at 5.19 Å and none at 6.42 Å", "energy_meV_per_magnetic_atom": 83}]}, "structure": {"cell": {"a": 7.442, "b": 22.274, "c": 10.544}, "sites": [["Cu", "8a", 0, 0, 0], ["Cu", "8a", 0, 0, 0.4983], ["Cu", "16b", 0.0039, 0.1669, 0.4967], ["Mn", "16b", 0.004, 0.3321, 0.4978], ["S", "16b", -0.0046, 0.4178, 0.372], ["S", "16b", 0.0004, 0.2508, 0.8711], ["S", "16b", -0.0018, 0.0832, 0.3747]], "relaxed_in": "r²SCAN", "starting_structure": "a calculated one from the Alexandria database"}, "ground_state": {"method": "r²SCAN", "program": "dft", "energy_above_hull_meV_per_atom": 16}, "notes_on_the_results": {"notes": ["By their coarse meshes of k-points, the list's energies can be several meV off.", "This is the lowest state found from ten collinear starts. The list's distances and energies, per Mn, are from rougher runs with fewer k-points, on the structure relaxed from parallel spins. With the two compared states relaxed and with the full k-points, the best other state whose large spins aren't parallel lies 58 meV per Mn higher. The list leaves out further states, from +86 up.", "The minority spin has a gap of 1.61 eV, with the Fermi level within 0.05 eV of its lower edge."]}}